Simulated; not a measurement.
{"formula": "RuIrO4", "space_group": "Cmmm", "property": "Bader charges", "method": {"name": "r²SCAN, with Bader's analysis of the density", "program": "our DFT code", "known_error": "In our tests on over 100 crystals, our DFT code's and VASP's mean charges of an element differed by 0.01 e in the median, and by about 0.3 e at most, in perchlorates, where our DFT code's match a calculation with all the electrons."}, "notes": ["A Bader charge is not an oxidation state: in a salt it's usually smaller, and in an alloy it also counts how the atoms share the space.", "Our own script averages the atoms' charges, and gives any maximum of the density on a bond between two like atoms of a non-metal or metalloid to those atoms.", "Electrons between the atoms, as in an electride, count as an atom's unless the density has a maximum there.", "The values leave out spin–orbit coupling.", "The remaining notes are on the crystal's structure and ground state.", "Without a U, r²SCAN can turn an insulating oxide or halide with moments into a metal.", "The magnetic orders were compared without spin–orbit coupling, which is strong on Ru, and can change which is lowest.", "r²SCAN can give a metal moments that are too large, or that the real one lacks, and can choose the wrong order."], "structure": {"cell": {"a": 6.344, "b": 6.348, "c": 3.137}, "sites": [["Ru", "2a", 0, 0, 0], ["Ir", "2c", 0.5, 0, 0.5], ["O", "4g", 0.307, 0, 0], ["O", "4j", 0, 0.1919, 0.5]], "relaxed_in": "r²SCAN", "starting_structure": "a calculated one from the Open Quantum Materials Database"}, "values": {"mean_charges_e": {"Ru": 1.85, "Ir": 1.87, "O": -0.93}, "mean_basin_volumes_Å3": {"Ru": 10.8, "Ir": 12.0, "O": 10.1}}, "ground_state": {"method": "r²SCAN", "program": "our DFT code", "energy_above_hull_meV_per_atom": 0, "magnetic_order": "antiferromagnetic"}, "notes_on_the_results": {"notes": ["The remaining notes are on the crystal's structure and ground state.", "The crystal's relaxation began in space group P2/m with 6 atoms in the primitive cell, and ended within 0.03 Å of the higher symmetry of space group Cmmm."]}, "run_times": {"this_property": ["Our DFT code, r²SCAN single point with Bader charges (12 atoms, 672 k-points, spin-polarised): 20 s on 16 vCPUs (AMD EPYC)."]}}